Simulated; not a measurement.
{"material": "amorphous Si₆₃Sr₂₀Mg₁₇ oxide", "family": "silicate glasses and oxynitrides", "design": {"base": "Si", "second": "Sr", "second_percent": 20, "third": "Mg", "third_percent": 17, "fourth": null, "fourth_percent": 0, "nitrogen": 0}, "nominal_atomic_percent": {"Mg": 6.46, "O": 61.98, "Si": 23.95, "Sr": 7.6}, "method": "One cell of this glass, which learned potentials quenched from the melt and DFT then relaxed. One cell's values scatter about the glass's. Springs kept the hot anions from pairing. So fast a quench leaves more disorder than a real glass has, and the composition may really crystallise or unmix. VASP then calculated the cells in r²SCAN+rVV10 at one k-point, without spin. A cell counts as relaxed if no force is over 0.15 eV/Å. A learned potential proposes how the ions follow a strain or a field, and directions in which it slides are pinned. That can leave one cell's modulus a fifth too high. The moduli are Voigt's averages, an upper bound. Neighbours are counted within 1.32 times the cation's usual distance to its three nearest anions, and their means are over the cations. The mean bond length averages each kind of bond's median. The formation energy is from the elements' crystals and molecules, whose runs had their own cutoff and k-meshes, with no correction. The electrons' responses are plain r²SCAN's. The spectrum is of independent electrons on a finer mesh, with the empty bands raised by HSE06's shift. Tauc's line is fitted where α is 30,000 to 200,000 per cm, and no gap is given where it ends well below the cells' lowest transitions. The index is at 633 nm, from ε∞ in a finite field, with that spectrum's dispersion.", "check_against_measurements": {"summary": "Against measurements on dense films and bulk glasses of oxides and oxynitrides, this method's mean error, and its root-mean-square error in a change, were: density 1% low and 5% (45 cases); Young's modulus 18% low and 21% (29 cases); index 1% high and 3% (34 cases); dielectric constant κ 3% low and 37% (76 cases); Tauc gap 13% low and 23% (31 cases, and 1 with no value). Over amorphous materials of all sorts, they were 1% high and 2% for 50 bond lengths, and 1% high and 13% for 53 coordination numbers. No formation energy or thermal conductivity was compared.", "properties": {"density": {"bar": "met", "least_change_taken_as_resolved": "12%"}, "Young's modulus": {"bar": "missed, with an error in a change of 21% (23% among films), against a bar of 11% and 64% for predicting no change", "least_change_taken_as_resolved": "26%"}, "refractive index": {"bar": "missed, with an error in a change of 4.1% among films, against a bar of 3.5% and 19% for predicting no change", "least_change_taken_as_resolved": "7%"}, "dielectric constant κ": {"bar": "missed, with an error in a change of 37% (45% among films), against a bar of 15% and 90% for predicting no change", "least_change_taken_as_resolved": "57%"}, "Tauc gap": {"bar": "missed, with an error in a change of 23%, against a bar of 9% and 39% for predicting no change", "least_change_taken_as_resolved": "26%"}, "mean bond length": {"bar": "missed, with an error in a change of 2.7% among films, against a bar of 2% and 22% for predicting no change", "least_change_taken_as_resolved": "4%"}, "mean coordination number": {"bar": "missed, with an error in a change of 13% (15% among films), against a bar of 10% and 69% for predicting no change", "least_change_taken_as_resolved": "17%"}}}, "atoms_in_the_cell": {"Mg": 6, "O": 62, "Si": 24, "Sr": 8}, "density_g_per_cm3": 2.99, "youngs_modulus_gpa": 68.253, "mean_coordination": 4.737, "mean_bond_length_angstrom": 2.023, "formation_energy_ev_per_atom": -3.077, "bulk_modulus_gpa": 51.519, "shear_modulus_gpa": 26.678, "failures": [], "structure_from_the_learned_potential": {"cubic_cell_side_angstrom": 11.194, "positions_angstrom": {"Mg": [[1.056, 9.182, 9.108], [1.745, 2.111, 2.021], [1.047, 8.067, 5.575], [7.786, 4.376, 9.611], [2.201, 3.432, 10.39], [7.765, 4.0, 1.941]], "O": [[1.488, 0.065, 4.748], [3.459, 1.597, 2.784], [0.292, 10.949, 10.214], [5.324, 9.249, 5.901], [10.081, 10.125, 1.26], [3.931, 3.641, 4.367], [4.816, 6.603, 5.955], [11.02, 5.784, 0.323], [2.829, 8.677, 5.389], [2.609, 10.011, 10.46], [7.221, 5.901, 2.278], [10.111, 3.996, 7.309], [10.643, 6.891, 5.44], [6.767, 8.376, 1.85], [6.754, 4.149, 0.103], [5.191, 3.485, 2.011], [10.829, 8.546, 10.401], [0.912, 3.933, 9.008], [9.602, 3.931, 9.839], [9.617, 10.739, 7.427], [3.408, 10.965, 6.634], [6.168, 10.885, 2.662], [10.14, 1.684, 6.083], [7.047, 8.522, 9.63], [1.039, 3.428, 0.769], [4.02, 7.832, 10.468], [8.979, 7.652, 3.279], [6.66, 7.589, 4.375], [7.663, 1.975, 2.056], [5.591, 1.913, 6.9], [7.87, 3.047, 6.14], [2.531, 2.166, 6.132], [0.424, 2.408, 3.377], [8.946, 10.475, 10.046], [2.344, 8.42, 1.43], [0.287, 8.907, 7.249], [7.216, 2.834, 8.707], [3.316, 4.58, 6.721], [6.688, 10.949, 8.707], [5.662, 1.771, 11.08], [1.565, 0.277, 1.316], [9.162, 9.032, 5.621], [4.565, 9.6, 1.106], [4.091, 3.963, 10.788], [10.369, 1.755, 8.702], [8.139, 0.429, 4.176], [3.789, 8.768, 7.973], [5.848, 1.837, 3.973], [1.877, 7.372, 9.005], [5.965, 4.579, 7.196], [9.562, 3.689, 1.322], [9.175, 8.153, 8.129], [1.385, 4.281, 4.986], [7.778, 6.197, 9.26], [0.973, 0.429, 7.325], [4.358, 6.217, 8.501], [6.838, 10.426, 0.162], [0.173, 5.002, 2.74], [9.904, 3.915, 4.673], [0.011, 8.86, 3.94], [2.424, 1.444, 10.199], [6.929, 7.59, 7.072]], "Si": [[7.414, 7.31, 2.965], [9.955, 8.013, 4.552], [2.062, 0.622, 6.1], [7.052, 1.035, 3.18], [2.773, 3.636, 5.508], [4.619, 5.436, 7.078], [10.636, 3.382, 8.764], [4.584, 2.614, 3.269], [3.31, 8.916, 0.301], [3.449, 7.487, 8.94], [10.277, 9.987, 10.896], [1.722, 0.221, 10.921], [5.958, 7.724, 5.797], [6.134, 9.845, 1.467], [3.756, 9.38, 6.461], [9.907, 9.161, 7.077], [5.333, 3.254, 0.346], [6.625, 3.064, 7.237], [7.36, 10.115, 9.855], [9.478, 3.209, 6.044], [7.703, 7.559, 8.482], [10.61, 0.842, 7.398], [10.985, 4.423, 1.18], [0.181, 3.888, 3.931]], "Sr": [[4.66, 1.156, 9.024], [10.856, 6.273, 9.261], [0.051, 7.705, 1.661], [6.01, 6.457, 0.077], [2.963, 10.352, 3.129], [8.341, 1.819, 10.94], [7.062, 0.093, 6.274], [10.488, 0.198, 3.432]]}}, "structure_relaxed_by_dft": {"cubic_cell_side_angstrom": 11.175, "positions_angstrom": {"Mg": [[1.052, 9.165, 9.083], [1.756, 2.102, 2.028], [1.047, 8.037, 5.553], [7.773, 4.35, 9.592], [2.216, 3.433, 10.367], [7.783, 3.995, 1.931]], "O": [[1.473, 0.071, 4.753], [3.457, 1.57, 2.802], [0.284, 10.939, 10.188], [5.315, 9.239, 5.872], [10.041, 10.13, 1.25], [3.915, 3.637, 4.368], [4.8, 6.586, 5.94], [11.025, 5.78, 0.31], [2.823, 8.662, 5.384], [2.599, 9.998, 10.438], [7.219, 5.882, 2.255], [10.078, 3.996, 7.31], [10.623, 6.863, 5.4], [6.736, 8.358, 1.831], [6.757, 4.114, 0.108], [5.153, 3.479, 2.006], [10.811, 8.534, 10.382], [0.921, 3.915, 8.988], [9.592, 3.934, 9.841], [9.598, 10.717, 7.41], [3.404, 10.952, 6.631], [6.19, 10.865, 2.675], [10.139, 1.693, 6.081], [7.019, 8.494, 9.618], [1.075, 3.433, 0.776], [4.016, 7.826, 10.463], [8.962, 7.658, 3.247], [6.642, 7.559, 4.35], [7.655, 1.978, 2.05], [5.566, 1.9, 6.874], [7.852, 3.044, 6.127], [2.512, 2.172, 6.143], [0.432, 2.416, 3.378], [8.924, 10.446, 10.003], [2.332, 8.413, 1.436], [0.287, 8.877, 7.231], [7.204, 2.799, 8.69], [3.3, 4.581, 6.731], [6.653, 10.916, 8.683], [5.641, 1.745, 11.075], [1.551, 0.277, 1.316], [9.145, 9.01, 5.601], [4.548, 9.617, 1.114], [4.106, 3.964, 10.743], [10.332, 1.751, 8.699], [8.148, 0.462, 4.193], [3.809, 8.758, 7.965], [5.851, 1.852, 3.975], [1.881, 7.358, 8.984], [5.957, 4.565, 7.192], [9.573, 3.676, 1.319], [9.151, 8.135, 8.115], [1.374, 4.287, 4.993], [7.743, 6.167, 9.231], [0.974, 0.421, 7.336], [4.371, 6.209, 8.504], [6.836, 10.42, 0.161], [0.183, 5.008, 2.734], [9.879, 3.922, 4.665], [0.02, 8.856, 3.922], [2.423, 1.452, 10.185], [6.913, 7.578, 7.049]], "Si": [[7.4, 7.299, 2.94], [9.94, 8.001, 4.524], [2.057, 0.625, 6.105], [7.054, 1.044, 3.188], [2.761, 3.639, 5.514], [4.613, 5.428, 7.075], [10.616, 3.376, 8.762], [4.575, 2.606, 3.275], [3.304, 8.914, 0.309], [3.455, 7.481, 8.932], [10.251, 9.976, 10.866], [1.713, 0.225, 10.9], [5.944, 7.709, 5.773], [6.123, 9.843, 1.464], [3.755, 9.367, 6.452], [9.886, 9.137, 7.06], [5.326, 3.236, 0.349], [6.605, 3.046, 7.221], [7.336, 10.088, 9.831], [9.459, 3.209, 6.037], [7.679, 7.537, 8.461], [10.589, 0.838, 7.398], [10.99, 4.421, 1.172], [0.179, 3.898, 3.929]], "Sr": [[4.647, 1.151, 9.009], [10.839, 6.264, 9.23], [0.043, 7.703, 1.646], [5.988, 6.419, 0.059], [2.926, 10.308, 3.139], [8.311, 1.791, 10.916], [7.044, 0.083, 6.265], [10.469, 0.203, 3.432]]}}, "run_times": ["melt and quench on the learned potential PET-MAD-S 1.6 (with VASP's single points, to correct its pressure), 6 runs (100 to 102 atoms): 6,929 to 8,523 s each on 4 vCPUs (AMD EPYC).", "r²SCAN+rVV10 relaxation in VASP, 6 runs (100 to 102 atoms): 207 to 517 s each on 16 vCPUs (Intel Xeon).", "r²SCAN response to a field in VASP, 4 runs (100 atoms): 1,174 to 1,664 s each on 16 vCPUs (AMD EPYC).", "r²SCAN+rVV10 force constants in VASP, 4 runs (100 atoms): 427 to 772 s each on 16 vCPUs (AMD EPYC, Intel Xeon).", "r²SCAN+rVV10 elastic constants in VASP, 6 runs (100 to 102 atoms): 700 to 1,187 s each on 16 vCPUs (AMD EPYC, Intel Xeon).", "HSE06 levels in VASP, 4 runs (100 atoms): 140 to 193 s each on 16 vCPUs (AMD EPYC, Intel Xeon).", "r²SCAN optical spectrum in VASP, 4 runs (100 atoms): 312 to 551 s each on 16 vCPUs (AMD EPYC, Intel Xeon).", "r²SCAN response to a field in VASP (again, by damped steps, as the Born charges had missed their sum rule) (100 atoms): 1,530 s on 16 vCPUs (AMD EPYC)."]}